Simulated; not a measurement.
{"formula": "Ta2NbRu", "space_group": "Fm-3m", "property": "orbital make-up of the electronic states", "method": {"name": "r²SCAN, with Löwdin's projections of the states", "program": "our DFT code", "known_error": "In our tests on 61 crystals, our DFT code and VASP agreed within 0.05 eV on a centre and 1 point on a share nine times in ten, but another choice of orbitals often changes a share by 10 to 60% of itself, and typically moves a centre by 0.1 eV, or by 0.3 for an early metal's d and 0.7 for a metal's p."}, "notes": ["Our DFT code projects the states on free atoms' orbitals, made orthogonal by Löwdin's method, and our own script averages over energy, so counts and shares are approximate.", "A shell's centre is the mean energy of the middle 80% of its filled states, over all its element's atoms, and its marks are the means around their 10% and 90% points. Its count includes its share of the bonds, so a formally empty shell has one too.", "Energies are from the Fermi level, and states are counted down to −12 eV, or −17 for Ta 5d and Nb 4d. A shell may have gaps between its marks, so its centre is a mean and needn't be a level. Weight in a distant band can pull a mark far out, and the centre too.", "Densities of states are of both spins, and are converged to about 5%, except beside narrow peaks and in dips. Those at the Fermi level are averaged over about 0.1 eV, so beside a steep edge they take in its tail.", "The rest of the states lies in shells that aren't named, such as most elements' outer s, or in no orbital, as between the atoms. Most metals' empty p shells aren't projected on, so their neighbours' counts and shares take in part of that weight.", "These states are calculated without spin–orbit coupling, which would split Ta 5d."], "structure": {"cell": {"a": 6.424}, "sites": [["Ta", "8c", 0.25, 0.25, 0.25], ["Nb", "4a", 0, 0, 0], ["Ru", "4b", 0.5, 0.5, 0.5]], "relaxed_in": "r²SCAN", "starting_structure": "a calculated one from the Materials Project"}, "values": {"filled_shells": {"Ta 5d": {"electrons_per_atom": 3.8, "centre_eV": -2.33, "lower_mark_eV": -4.4, "upper_mark_eV": -0.6}, "Nb 4d": {"electrons_per_atom": 4.5, "centre_eV": -1.9, "lower_mark_eV": -4.4, "upper_mark_eV": -0.4}, "Ru 4d": {"electrons_per_atom": 7.2, "centre_eV": -2.95, "lower_mark_eV": -4.4, "upper_mark_eV": -1.1}}, "states_at_the_fermi_level_per_eV_per_atom": 0.59, "mean_states_per_eV_per_atom_in_ranges_from_the_fermi_level": {"−1.5 to 0 eV": 1.16, "−0.3 to 0 eV": 0.7, "0 to 0.3 eV": 0.62, "0 to 1.5 eV": 0.57}, "shares_at_the_fermi_level_percent": {"Nb 4d": 36, "Ta 5d": 27, "Ru 4d": 23, "the rest": 14}, "states_at_the_fermi_level_per_eV_per_atom_of_its_element": {"Ta 5d": 0.31, "Nb 4d": 0.86, "Ru 4d": 0.55}}, "ground_state": {"method": "r²SCAN", "program": "our DFT code", "energy_above_hull_meV_per_atom": 20, "magnetic_order": "none"}, "notes_on_the_results": {"notes": ["Within 1.5 eV of the Fermi level the density of states, per eV and atom and averaged over about 0.1 eV, is highest (1.54) at −1.45 eV. It stays above half of that from −1.83 to −0.23 eV, which reaches beyond those 1.5 eV. Within 1.5 eV of the Fermi level it is lowest (0.14) at +0.50 eV.", "The remaining notes are on the crystal's structure and ground state.", "The crystal lies 20 meV per atom above another structure of this formula, one from OQMD in space group P4/mmm."]}, "run_times": {"this_property": ["Our DFT code, r²SCAN single point with density of states (4 atoms, 10×10×10 k-mesh, 18×18×18 k-mesh for the density of states): 22 s on 4 vCPUs (Intel Xeon)."]}}